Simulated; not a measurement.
{"step": "SiH3Cl* → SiH3* + Cl*", "covered_by": "N(CH3)2*, 6 in the cell, or 3.9 a nm²", "face": "NbSi₂(10-12)", "about": "Part of a network of reactions for the thermal atomic layer deposition of NbSi2 on itself. The slab was cut from the crystal at rev-vdW-DF2's lattice (a = 4.810, c = 6.607 Å), and is 7.6 Å thick, with its lowest 52% of atoms held and Si outermost. In rev-vdW-DF2 it had the lowest surface energy, by only 1 to 3%, of 24 endings of 6 low-index faces that aren't polar, each in its smallest cell, at chemical potentials midway between those of the film's equilibria with its two neighbouring solids. In rev-vdW-DF2's tests of this slab with Cl, CO and an adatom, a finer k-mesh than the energies' moved an energy of adsorption by up to 0.006 eV (0.5%), a wider cell (where the site was the same) by 0.01 eV (1.0%), and more held layers by 0.03 eV (2.5%), where the percentages are of those energies' mean size.", "method": "Plane-wave PAW DFT in our DFT code. rev-vdW-DF2 made the structures and vibrations, from starts that learned potentials proposed, and r²SCAN+rVV10, optB88-vdW and RPBE are single points on those structures. optB88-vdW is close kin to rev-vdW-DF2, so their agreement shows little. RPBE has no dispersion, so it binds large fragments too weakly, to the slab and to each other. A star marks what is adsorbed. Energies are electronic, with no zero-point energy unless they say so. PET-MAD ran with D3 dispersion. The slab is Nb27Si60, with its lowest 45 atoms held, in a cell of 1.53 nm² by 25 Å, with a dipole correction. Its k-mesh is 2×2 shifted for structures and 3×3 shifted for energies, which are extrapolated from a Gaussian smearing of 0.2 eV. Each energy had a search for lower electronic states. rev-vdW-DF2's also tested for a magnet, and the other methods have spin only where it found one. In a bond or a structure the slab's atoms are marked (s) and the layer's (l), and z is from the slab's highest atom under the layer alone. Atoms count as bonded within 1.22 times the sum of their covalent radii plus 0.1 Å, and hollows of different stacking aren't told apart. Wavenumbers are with the slab held still, so by the reduced mass the stretch of a bond to one of its atoms is too low, by up to about half where that atom is much the lighter. The layer is held still too, so the stretch of a heavy atom's bond to one of its light atoms can be several times too low. The layer's copies are spectators, and whatever the equation names is added to them. Every structure has that same count, which stay whole on the slab but are arranged anew, and its energy is taken against the layer alone, as its own search arranged it, which needn't be the lowest way. What is added can squeeze the spectators into the rest of a small cell, which can cost more than on a wide face at this coverage. Only a metal atom that is added, bare or in a complex, may bond to spectators, and not if one of its ligands is their like. Any other bond to one counts as another species, and so as another step. Whether such a layer would form, or last at a process's temperature, isn't tested here. Each reactant and product is at its lowest found, in a cell of its own with the whole layer. But SiH3Cl* was sought by landing the free molecule, so a lower form may lie behind a barrier. A path may pass through such a form, and the values still count from the given one.", "the_layer_alone_in_rev-vdW-DF2": {"copies_by_their_bonds": {"N to 1 Nb and 1 Si": 3, "N to 1 Si": 3}}, "search": "The learned potential PET-MAD began 18 scans and 40 guesses with the bonds half made, tried tops in 80 further arrangements of the spectators, and refined the lowest. DFT tried 4 of its lowest paths, and a lower one may exist. Moves between sites, of the spectators too, are taken to be faster than the step.", "known_errors": ["Against 15 barriers of small molecules on Ru, Rh, Ir and NiAl, derived from measurements (three are those of functionals that match molecular beams, one of them RPBE), the mean absolute error was 0.41 eV (46% of the mean size) in rev-vdW-DF2, 0.50 (55%) in r²SCAN+rVV10, 0.35 (39%) in optB88-vdW and 0.16 (18%) in RPBE. On average rev-vdW-DF2 put the 7 from the gas 0.56 eV (77%) too low, the 5 splittings on the surface 0.29 eV (31%) too low and the 3 recombinations 0.28 eV (22%) too high. In rev-vdW-DF2, 29 differences between them of over 0.2 eV (0.87 on average) were 58% off, and 86% had the right sign. So rev-vdW-DF2 missed our pass mark (0.2 eV and 25%, with differences under 50% off and 85% right in sign). RPBE met it. Trends between faces are barely tested. No measured case had a halogen, a precursor or a large ligand, or was on Mo or a silicide.", "That check is of clean faces. Among spectators only two values were checked, water's binding among O on Ru and CO's barrier to burning among O on Rh (with 0.44 of a layer, against the measured 0.5), and the mean absolute error was 0.18 eV (20% of the mean size) in rev-vdW-DF2, 0.33 (37%) in r²SCAN+rVV10, 0.18 (21%) in optB88-vdW and 0.27 (30%) in RPBE. These are too few for a pass.", "A lower arrangement may exist. A fragment that is no step's reactant has seldom had such a start.", "Of 161 random states and tops on covered faces, a search twice as long from another seed found one lower by over 0.1 eV for 29 (18%), by 1.12 eV at most, and only a higher one for 25. It found one for 1 of the 2 that had none.", "In 14 random cases with no spin in the narrower cells, VASP's r²SCAN+rVV10 gave the saddles' heights over their two ends within 0.008 eV of this program's on average (1.0% of their mean size), and 0.04 eV at worst."], "outcome": "On the lowest proposed path DFT couldn't converge this step's saddle, so the barrier is only an estimate, which may be too high or too low. The top is no stationary point: DFT relaxed it with its reacting coordinates held where PET-MAD's path was highest, and with springs on any other bond within the adsorbate that was about to part. ", "top_above_the_reactants_eV": {"clean": {"rev-vdW-DF2": 0.22, "r²SCAN+rVV10": 0.23, "optB88-vdW": 0.28, "RPBE": 0.24}}, "top_above_the_free_molecule_eV": {"clean": {"rev-vdW-DF2": -0.78, "r²SCAN+rVV10": -0.8, "optB88-vdW": -0.57, "RPBE": 0.02}}, "top_above_the_products_eV": {"clean": {"rev-vdW-DF2": 0.83, "r²SCAN+rVV10": 0.93, "optB88-vdW": 0.97, "RPBE": 0.77}}, "reaction_energy_eV": {"covered": {"rev-vdW-DF2": -0.75, "r²SCAN+rVV10": -0.81, "optB88-vdW": -0.64, "RPBE": 0.33, "range": "1.14 eV, 180% of their mean size (0.17 eV without RPBE)", "signs": "differ, but only by RPBE's"}, "clean": {"rev-vdW-DF2": -0.61, "r²SCAN+rVV10": -0.7, "optB88-vdW": -0.69, "RPBE": -0.53}}, "in_rev-vdW-DF2": {"apart": {"SiH3Cl*": "it lies clear of the slab", "Cl*": "Cl to 2 Nb", "SiH3*": "Si to 1 Nb and 1 Si; H to 1 Nb"}, "at_the_top": {"bonds_to_the_slab_Å": {"Si1–Nb(s)": [2.53, 2.55], "Si1–Si(s)": [2.64], "H2–Nb(s)": [1.88], "H3–Nb(s)": [1.86], "Cl5–Si(s)": [2.25], "Cl5–Nb(s)": [2.94]}, "own_bonds_Å": {"Si1–H2": 1.77, "Si1–H3": 1.77, "Si1–H4": 1.5}, "bader_charge_e": -1.15, "bader_charges_e": {"Si1": 1.15, "H2": -0.48, "H3": -0.49, "H4": -0.63, "Cl5": -0.7}, "work_function_eV": {"the_layer_alone": 3.46, "with_it": 3.42}, "wavenumbers_cm-1": "54 117 144 164 246 323 418 461 532 658 843 945 1510 1575 2098", "to_the_nearest_spectators_Å": ["H3–H(l) 2.02", "Cl5–H(l) 2.71", "Cl5–H(l) 2.92"]}}, "notes": ["SiH3Cl* is bound differently on the clean face (Si to 2 Nb and 1 Si; H to 1 Nb (×2)), so the two faces' values are of unlike states.", "In RPBE the reactant lies above the free molecule at this structure, so barriers and rates from that state mean little there."], "doubts": ["The barrier to getting through the layer from the gas has no estimate here, and may be what limits this step.", "Some of these results are doubtful; see the notes after them."], "notes_on_the_results": {"doubts": ["In rev-vdW-DF2 2 of 4 starts of SiH3Cl* didn't stay as they were. The lowest of those became SiH2Cl* + H*, 0.31 eV below the given state, which may be short-lived.", "In rev-vdW-DF2 1 of 4 starts of SiH3Cl* on the clean face didn't stay as they were. The lowest of those became SiH2Cl* + H*, 0.10 eV above the given state, which may be short-lived.", "Cl*, with the layer, moves an atom of the slab by about 1.42 Å, so it doesn't simply lie on the face as that was cut."]}, "run_times": ["a search for a fragment's layers with the learned potential PET-MAD (195 atoms): 8,173 s on 16 vCPUs (AMD EPYC).", "anneals by molecular dynamics, and relaxations with a learned potential, and not DFT (141 atoms): 118 s on one shared H100.", "relaxations with a learned potential, and not DFT (141 atoms): 2 s on one shared H100.", "rev-vdW-DF2 relaxation of a slab in our DFT code, 5 runs (141 atoms): 140 to 708 s each on 16 vCPUs (AMD EPYC, Intel Xeon).", "rev-vdW-DF2 single point on a slab in our DFT code, with a search for lower electronic states, 3 runs (141 to 146 atoms): 25 to 629 s each on 16 vCPUs (AMD EPYC, Intel Xeon).", "a search for a fragment's poses with the learned potential PET-MAD (92 atoms): 336 s on 16 vCPUs (AMD EPYC).", "a search for a step's saddles with the learned potential PET-MAD, 2 runs (92 to 146 atoms): 671 to 2,141 s each on 16 vCPUs (AMD EPYC).", "a search for a fragment's poses among spectators with the learned potential PET-MAD (146 atoms): 1,743 s on 16 vCPUs (Intel Xeon).", "rev-vdW-DF2 search for a saddle and its ends in our DFT code, with the learned potential PET-MAD choosing the steps (146 atoms): 3,942 s on 16 vCPUs (Intel Xeon).", "r²SCAN+rVV10 single point on a slab in our DFT code, with a search for lower electronic states, 2 runs (141 to 146 atoms): 207 to 383 s each on 16 vCPUs (AMD EPYC, Intel Xeon).", "optB88-vdW single point on a slab in our DFT code, with a search for lower electronic states, 2 runs (141 to 146 atoms): 76 to 127 s each on 16 vCPUs (AMD EPYC, Intel Xeon).", "RPBE single point on a slab in our DFT code, with a search for lower electronic states, 2 runs (141 to 146 atoms): 67 to 77 s each on 16 vCPUs (AMD EPYC, Intel Xeon).", "rev-vdW-DF2 force constants of an adsorbate by finite differences in our DFT code (146 atoms): 1,373 s on 16 vCPUs (Intel Xeon)."]}